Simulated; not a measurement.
{"formula": "CoSi3P3", "space_group": "P2_1", "property": "Seebeck coefficient against doping and temperature", "of": {"carriers": "holes"}, "method": {"name": "Boltzmann equation at a constant relaxation time, on r²SCAN's bands with spin–orbit coupling", "program": "The DFT code and BoltzTraP2 26.3.1", "known_error": "In our only tests with gaps over 1 eV in r²SCAN, on three oxides and TiCoSb, whose gaps reach 2.2 eV, it fell short of all 14 measured coefficients, typically by a third. Our checks add no k-points between the lines that a note describes, so a value can occasionally be off by several times what they show, above all where many bands cross near an edge, as in a supercell."}, "notes": ["Each mass is that of one parabolic band with as many holes and the same conductivity or Seebeck coefficient.", "The values without an axis are for grains of all orientations side by side. In so low a symmetry the axes are the conductivity's principal ones, which are found anew at each doping and temperature.", "While one sign of carrier conducts, the coefficient depends on how the relaxation time changes with energy, and not on its length. The second set of values has scattering in proportion to the density of states, which in doped crystals missed measurements by more, nearly always falling short, and sometimes had the wrong sign.", "The highest power factor is sought among the dopings of 10¹⁷ to 10²¹ per cm³ that give the coefficient the carriers' own sign, and leave the Fermi level within 0.5 eV of the gap.", "Doping only moves the Fermi level in the static crystal's bands, which is crude at 10²¹ per cm³. Phonon drag and polarons are left out, and whether the crystal can be so doped or so heated isn't calculated.", "The remaining notes are on the crystal's structure and ground state.", "The gap in r²SCAN is typically 20 to 30% too narrow, by our tests."], "caution": "Some of these results are doubtful; see the notes after them.", "values": {"net_doping_per_cm3": [1e+18, 1e+19, 1e+20, 1e+21], "seebeck_coefficient_microvolt_per_K": {"300 K": [657, 460, 267, 97], "600 K": [737, 539, 341, 149], "900 K": [748, 579, 382, 186]}, "seebeck_coefficient_with_scattering_by_density_of_states_microvolt_per_K": {"300 K": [543, 347, 170, 44], "600 K": [668, 470, 275, 97], "900 K": [690, 527, 330, 141]}, "seebeck_coefficient_by_axis_microvolt_per_K": {"best conducting": {"300 K": [643, 446, null, 109], "600 K": [749, 551, 352, 156], "900 K": [747, 585, 387, 189]}, "second": {"300 K": [682, 484, null, 89], "600 K": [728, 530, 332, 142], "900 K": [744, 572, 374, 178]}, "third": {"300 K": [640, 443, 250, 81], "600 K": [728, 530, 333, 145], "900 K": [754, 580, 382, 190]}}, "conductivity_over_relaxation_time_1e18_per_ohm_m_s": {"300 K": [0.02, 0.2, 1.9, 14], "600 K": [0.012, 0.12, 1.2, 10], "900 K": [0.0088, 0.086, 0.85, 7.4]}, "conductivity_over_relaxation_time_by_axis_1e18_per_ohm_m_s": {"best conducting": {"300 K": [0.024, 0.24, 2.2, 20], "600 K": [0.016, 0.16, 1.6, 14], "900 K": [0.012, 0.12, 1.2, 10]}, "second": {"300 K": [0.023, 0.23, 2.2, 15], "600 K": [0.014, 0.14, 1.3, 11], "900 K": [0.0093, 0.091, 0.9, 7.7]}, "third": {"300 K": [0.013, 0.13, 1.2, 7.8], "600 K": [0.0071, 0.071, 0.69, 5.5], "900 K": [0.005, 0.049, 0.48, 4.1]}}, "undoped_seebeck_coefficient_microvolt_per_K": {"900 K": -424}, "undoped_seebeck_coefficient_with_scattering_by_density_of_states_microvolt_per_K": {"900 K": -486}, "undoped_seebeck_coefficient_by_axis_microvolt_per_K": {"best conducting": {"900 K": -491}, "second": {"900 K": -367}, "third": {"900 K": -314}}, "undoped_conductivity_over_relaxation_time_1e18_per_ohm_m_s": {"900 K": 0.0024}, "undoped_conductivity_over_relaxation_time_by_axis_1e18_per_ohm_m_s": {"best conducting": {"900 K": 0.0038}, "second": {"900 K": 0.0023}, "third": {"900 K": 0.0011}}, "undoped_carriers_of_each_sign_per_cm3": {"900 K": 7.8e+16}, "fermi_level_below_the_valence_band_top_eV": {"300 K": [-0.12, -0.06, 0.0, 0.08], "600 K": [-0.33, -0.21, -0.09, 0.05], "900 K": [-0.55, -0.37, -0.19, 0.0]}, "conductivity_mass_in_electron_masses": {"300 K": [1.4, 1.4, 1.5, 2.0], "600 K": [2.3, 2.3, 2.3, 2.8], "900 K": [3.3, 3.3, 3.3, 3.8]}, "seebeck_mass_in_electron_masses": {"300 K": [3.6, 3.6, 3.6, 3.5], "600 K": [3.3, 3.3, 3.3, 3.0], "900 K": [3.0, 3.0, 3.0, 2.8]}, "highest_power_factor_over_relaxation_time_1e10_W_per_m_K2_s": {"300 K": 18, "600 K": 24, "900 K": 26}, "doping_at_that_power_factor_per_cm3": {"300 K": 4e+20, "600 K": 6e+20, "900 K": 9e+20}, "seebeck_coefficient_at_that_power_factor_microvolt_per_K": {"300 K": 167, "600 K": 186, "900 K": 192}, "gap_of_these_bands_eV": 1.47}, "structure": {"cell": {"a": 5.903, "b": 5.712, "c": 12.747, "beta": 90.1}, "sites": [["Co", "2a", 0.0078, 0, 0.3784], ["Co", "2a", 0.4811, 0.0689, 0.8852], ["Si", "2a", 0.0634, 0.5364, 0.9276], ["Si", "2a", 0.0792, 0.369, 0.4542], ["Si", "2a", 0.1734, 0.5051, 0.1805], ["Si", "2a", 0.3613, 0.9503, 0.4272], ["Si", "2a", 0.3723, 0.9707, 0.7227], ["Si", "2a", 0.473, 0.9375, 0.1717], ["P", "2a", 0.0252, 0.1264, 0.6739], ["P", "2a", 0.124, 0.1423, 0.9264], ["P", "2a", 0.1315, 0.1107, 0.2196], ["P", "2a", 0.3463, 0.5778, 0.6797], ["P", "2a", 0.4134, 0.6973, 0.9506], ["P", "2a", 0.4391, 0.5527, 0.4277]], "relaxed_in": "r²SCAN", "starting_structure": "a calculated one from the Materials Project"}, "ground_state": {"method": "r²SCAN", "program": "dft", "energy_above_hull_meV_per_atom": 0, "magnetic_order": "none"}, "notes_on_the_results": {"notes": ["The undoped crystal's own electrons and holes change the coefficient by 10 μV/K or more up to 10¹⁸ per cm³ at 900 K, and the second set's often at heavier doping and lower temperature too. Those values hang on the gap, and on giving electrons and holes the same relaxation time. r²SCAN usually makes a gap too narrow.", "The bands have a gap of 1.47 eV, against a gap of 1.48 eV without spin–orbit coupling.", "The sums count the calculated bands' states within 1.2 eV of the band edges, with BoltzTraP2's limit on the Fermi function's argument (fd._FD_XMAX) set to 60. For the second set, our script finds the mean squared velocity at each energy in bins of 0.005 meV, on up to eight randomly shifted k-meshes.", "BoltzTraP2 interpolated the bands from 2,121 k-points that symmetry leaves distinct, and misses further points near the edges by about 2 meV. The crystal's lattice planes lie up to 12.7 Å apart, so each k-point near a band edge was put on a line of 16 across the zone, at right angles to those planes. As a check, the sums were repeated with lines of half as many, and with a Fourier series that is smoother from one line to the next, each time with other random shifts. That changes the given tables of Seebeck coefficients and conductivities by 2% or less, with a coefficient's size taken as at least 86 μV/K and at most 500. Any that it changes by over 5%, or doesn't give, is null, as is an axis's coefficient wherever its conductivity is. So is any mass or power factor that rests on one, or itself changes by over 10%, or whose best doping isn't settled.", "The undoped values hang on the gap, and the coefficient above all on the assumption that electrons and holes have the same relaxation time. At 900 K they hold only for a perfect crystal, since a real one's defects can outnumber so few carriers. At 300 and 600 K so few carriers cross the gap that they aren't given."]}, "run_times": {"this_property": ["r²SCAN+SOC single point with band energies, 6 runs (28 atoms, 24 k-points): from 36 s (bands at 17 k-points) to 3.0 min (bands at 128 k-points) on 16 vCPUs (AMD EPYC), summing to 11 min.", "r²SCAN+SOC single point with band energies, 8 runs (28 atoms, 24 k-points, bands at 203 k-points): 2.9 to 11 min each on 16 vCPUs (Intel Xeon), summing to 51 min.", "BoltzTraP2, band interpolation and Boltzmann transport, 3 runs (28 atoms, 52 bands): from 85 s (1,117 irreducible k-points) to 1.8 min (2,121 irreducible k-points) on 4 vCPUs, summing to 4.8 min.", "Together these used 17 vCPU-hours."]}}